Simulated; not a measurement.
{"material": "A free film of monoclinic (P2₁/c) ZrO2 with (001) faces, 6 layers of cations thick, at its crystal's own lattice, with 2 × (NH3 taken up) on each face of the cell", "series": ["A free film of monoclinic (P2₁/c) ZrO2 with (001) faces, 6 layers of cations thick, at its crystal's own lattice, with both faces ended alike. What changes is the ending.", "A free film of a compound in the phase monoclinic (P2₁/c) with (001) faces, 6 layers of cations thick, at its crystal's own lattice, with 2 × (NH3 taken up) on each face of the cell. What changes is the compound.", "A free film of monoclinic (P2₁/c) ZrO2 with (001) faces, 6 layers of cations thick, at its crystal's own lattice, with n × (NH3 taken up) on each face of the cell. What changes is the number n.", "A free film of ZrO2 with faces that come from the fluorite cube's {100}, 6 layers of cations thick, at its crystal's own lattice, with 2 × (NH3 taken up) on each face of the cell. What changes is the phase and its face."], "method": "Plane-wave PAW DFT in VASP 6.6.1, with static nuclei and a 600 eV cutoff, on a neutral periodic film of Zr12O24H12N4 with 14 Å of vacuum and a dipole correction. It was cut from the crystal's r²SCAN+rVV10 structure (indexed on a cell of 5.130, 5.234 and 5.291 Å at 90.0°, 99.1° and 90.0°), with a face of 5.130 × 5.234 Å at 90.0°. Energies are on a 2×2 k-mesh that is shifted off Γ. Levels are on a 2×2 one with Γ, which can miss a band's edge, and so are HSE06's energies, as differences from r²SCAN+rVV10's. One-shot HSE06 is HSE06's energy and levels on r²SCAN+rVV10's orbitals, without self-consistency. There is no vibrational energy, substrate or electrode. The learned potential PET-MAD, with an electrostatic term of ours, relaxed 603 arrangements of a face on 1 cut of the crystal, with the inside held, and then 41 whole films. With its steps, r²SCAN+rVV10 relaxed 3 structures, and this is the lowest that keeps the phase. The others ended +0.04 and +0.08 eV from it. No larger cell was searched, and no other phase unless the film fell into it. Every atom was free, with no symmetry. The other functionals' values are single points on that structure and on its crystal's. By our own marks, a film keeps its phase if at most a twentieth of its middle layers' bonds break, as few are new, and as vectors they lie within 0.42 Å of the crystal's on average. A bond that moves by over 1.2 Å counts as broken.", "known_errors": ["r²SCAN+rVV10's adsorption energies of water, with no vibrations, against 10 heats measured on oxides' powders: 39% off on average (our mark is 25%), and 10 are too large in size; the changes between them are 59% off (mark 50%), and 26 of 33 go the right way. This missed our marks.", "r²SCAN+rVV10's adsorption energies of water and ammonia, with no vibrations, against 6 from thermal desorption off single faces of TiO2 and MgO: 24% off on average (our mark is 25%), and 5 are too large in size; the changes between them are 40% off (mark 50%), and 6 of 6 go the right way. This met our marks.", "r²SCAN+rVV10's surface energies with water, against 7 measured on powders: 62% off on average (our mark is 25%), and 0 are too large in size; the changes between them are 92% off (mark 50%), and 13 of 17 go the right way. This missed our marks.", "The crystals' ionisation energies in HSE06, one-shot or self-consistent, against 9 from photoemission on oxides and GaN: 7% off on average (our mark is 10%), and 3 are too large in size; the changes between them are 71% off (mark 50%), and 24 of 27 go the right way. This missed our marks.", "A search with twice the effort, from another seed, found a lower form, by over 0.02 J/m², in 3 of 34 films with an ending or moved ions that keep their phase. The largest gain was 0.09 J/m², or 8% of their mean surface energy.", "The records give the forms so found, but a film with no such start may have missed as much.", "With hydrogen on the faces, the levels depend on which of several nearly tied arrangements is lowest. In 33 of our first 94 watered films with several forms, those within 0.1 eV of each other differed by over 0.5 eV in the vacuum's step, and by up to 1.9 eV, or 30% of an ionisation energy.", "In PBEsol, Quantum ESPRESSO's energies for each area differ from VASP's by 1.1% on average, in 82 of our bare films.", "On average over the 319 of our bare ZrO2 films that had both, one-shot HSE06 differs from self-consistent HSE06 by 0.2% in the energy for each area, +0.05 eV (+0.6%) in the ionisation energy and +0.12 eV (+2.4%) in the gap."], "doubts": ["Some of these results are doubtful; see the notes after them."], "thickness_at_the_crystal's_density_nm": 1.57, "r²SCAN+rVV10_phase": "Of the 42 bonds that its middle has as cut, it has broken 0, and it has made 0 new. As vectors they lie 0.01 Å from the crystal's. The coordination there is 6.7. So it keeps its phase.", "energies": {"about": "The film's energy over that of its crystal and the gases, for the area of its two faces, so it's their mean. The cell takes up 4 NH3, as free molecules at 0 K.", "surface_energy_J_per_m2": {"r²SCAN+rVV10": 0.418, "r²SCAN": 0.412, "PBEsol": 0.304, "LDA": 0.045, "one-shot HSE06": 0.492, "HSE06": 0.487, "spread_as_percent_of_the_main_value": 107}, "the_compound's_usual_phase": "monoclinic (P2₁/c)", "the_film's_energy_over_that_phase's_crystal_and_the_gases_meV_per_cation": {"r²SCAN+rVV10": 116.8, "r²SCAN": 115.0, "PBEsol": 84.9, "LDA": 12.6, "one-shot HSE06": 137.4, "HSE06": 136.0}, "coverage": "7.45 × (NH3 taken up) per nm²", "energy_of_the_change_from_the_bare_film_eV": {"for": "each (NH3 taken up)", "r²SCAN+rVV10": -1.179, "r²SCAN": -0.979, "PBEsol": -1.041, "LDA": -1.503, "one-shot HSE06": -0.824, "HSE06": -0.829, "methods_agree_on_the_sign": "yes"}}, "r²SCAN+rVV10_stress": {"about": "The film's stress beyond its crystal's, as the mean of its two faces. It's positive where a face would shrink, and x is along the cell's first axis.", "surface_stress_N_per_m": {"xx": -0.79, "yy": -0.9, "xy": 0.1}}, "levels_eV": {"the_top's_vacuum_over_the_bottom's": {"r²SCAN+rVV10": 0.0, "r²SCAN": 0.0, "PBEsol": 0.0, "LDA": 0.0, "HSE06": 0.0}, "about_the_edges": "Against the vacuum beside each face. The film's own edges are its last filled and first empty levels, wherever in the film they lie. The crystal's edges are those of the bulk, placed by the mean potential at the middle layers' cations, so they leave out surface states and confinement.", "the_film's_own_edges": {"r²SCAN+rVV10": {"top": {"ionisation_energy": 4.46, "electron_affinity": 0.58}, "bottom": {"ionisation_energy": 4.45, "electron_affinity": 0.58}, "gap": 3.88}, "one-shot HSE06": {"top": {"ionisation_energy": 5.16, "electron_affinity": 0.66}, "bottom": {"ionisation_energy": 5.16, "electron_affinity": 0.66}, "gap": 4.5}, "HSE06": {"top": {"ionisation_energy": 5.1, "electron_affinity": 0.68}, "bottom": {"ionisation_energy": 5.09, "electron_affinity": 0.68}, "gap": 4.42}}, "the_crystal's_edges": {"r²SCAN+rVV10": {"top": {"ionisation_energy": 4.66, "electron_affinity": 0.52}, "bottom": {"ionisation_energy": 4.66, "electron_affinity": 0.52}, "gap": 4.14}, "one-shot HSE06": {"top": {"ionisation_energy": 5.4, "electron_affinity": 0.08}, "bottom": {"ionisation_energy": 5.39, "electron_affinity": 0.08}, "gap": 5.31}, "HSE06": {"top": {"ionisation_energy": 5.33, "electron_affinity": 0.1}, "bottom": {"ionisation_energy": 5.32, "electron_affinity": 0.1}, "gap": 5.22}}, "change_in_the_crystal's_ionisation_energy_from_the_bare_film_as_the_faces'_mean": {"r²SCAN+rVV10": -2.96, "one-shot HSE06": -2.96, "HSE06": -3.01, "methods_agree_on_the_sign": "yes"}}, "r²SCAN+rVV10_structure": {"about": "Coordinations are Hoppe's effective ones, with their weighted bond lengths. An anion's charge is Bader's, with its hydrogens'. A face's anions are those down to 1.2 Å under its outer layer of cations.", "space_group_within_0.05_A": "P-1", "its_cut_leaves_two_like_faces": true, "the_crystal": {"coordination": 6.7, "bond_A": 2.143, "bader_charge_e": 2.67, "anions": ["4 O on 3 cations at 2.10 Å, -1.31 e", "4 O on 4 cations at 2.21 Å, -1.36 e"]}, "layers_of_cations_from_the_top": {"coordination": [6.5, 6.7, 6.7, 6.7, 6.7, 6.5], "bond_A": [2.154, 2.142, 2.143, 2.143, 2.142, 2.154], "bader_charge_e": [2.63, 2.67, 2.67, 2.67, 2.67, 2.63]}, "spacings_between_them_A": [2.629, 2.612, 2.615, 2.611, 2.629], "their_changes_from_the_crystal's_percent": [0.6, 0.0, 0.1, 0.0, 0.6], "each_face's_anions_and_any_foreign_ones_inside": {"top": ["1 NH2 on 2 cations at 2.29 Å, -0.63 e", "1 NH3 on 1 cation at 2.47 Å, +0.04 e", "1 O on 2 cations at 2.04 Å, -1.29 e", "1 O on 3 cations at 2.12 Å, -1.32 e", "1 OH on 2 cations at 2.16 Å, -0.72 e"], "bottom": ["1 NH2 on 2 cations at 2.29 Å, -0.62 e", "1 NH3 on 1 cation at 2.47 Å, +0.04 e", "1 O on 2 cations at 2.04 Å, -1.29 e", "1 O on 3 cations at 2.12 Å, -1.32 e", "1 OH on 2 cations at 2.16 Å, -0.72 e"]}, "cell_A": [[5.13, 0.0, 0.0], [0.0, 5.234, 0.0], [0.0, 0.0, 33.0]], "fractional_positions": {"H": "0.6733 0.7083 0.7876; 0.7808 0.0035 0.7859; 0.3357 0.2395 0.7679; 0.9668 0.7738 0.7674; 0.5729 0.4116 0.7488; 0.0812 0.0120 0.7208; 0.1177 0.9891 0.2793; 0.6259 0.5890 0.2514; 0.2319 0.2262 0.2327; 0.8630 0.7607 0.2322; 0.4182 0.9966 0.2143; 0.5250 0.2921 0.2124", "N": "0.7782 0.8344 0.7709; 0.4380 0.2761 0.7423; 0.7608 0.7246 0.2579; 0.4206 0.1661 0.2291", "O": "0.2835 0.7720 0.7302; 0.9601 0.1515 0.7125; 0.8251 0.6459 0.6870; 0.4833 0.2369 0.6619; 0.3881 0.7541 0.6538; 0.0386 0.3463 0.6326; 0.9157 0.8439 0.6058; 0.5668 0.2594 0.5825; 0.4702 0.7424 0.5757; 0.1182 0.1584 0.5534; 0.9990 0.6583 0.5260; 0.6481 0.2424 0.5034; 0.5512 0.7593 0.4967; 0.2005 0.3434 0.4741; 0.0812 0.8432 0.4466; 0.7291 0.2593 0.4244; 0.6325 0.7422 0.4176; 0.2837 0.1574 0.3943; 0.1605 0.6549 0.3675; 0.8111 0.2472 0.3463; 0.7159 0.7643 0.3382; 0.3742 0.3553 0.3131; 0.2388 0.8497 0.2877; 0.9157 0.2289 0.2699", "Zr": "0.5916 0.9512 0.7044; 0.1840 0.4737 0.6926; 0.6965 0.5382 0.6252; 0.2588 0.0439 0.6124; 0.7750 0.9586 0.5460; 0.3422 0.4599 0.5333; 0.8574 0.5418 0.4668; 0.4244 0.0431 0.4540; 0.9404 0.9576 0.3877; 0.5028 0.4633 0.3749; 0.0152 0.5273 0.3075; 0.6075 0.0499 0.2957"}}, "notes_on_the_results": {"doubts": ["The first empty level of the film lies so near the vacuum's that it may be a state of the vacuum."]}, "run_times": ["a crystal's r²SCAN+rVV10 relaxation in VASP, with steps from PET-MAD (12 atoms): 274 s on 16 vCPUs (AMD EPYC).", "a search of the faces with the learned potential PET-MAD, 5 runs (36 to 52 atoms): 185 to 337 s each on 16 vCPUs (AMD EPYC, Intel Xeon).", "a film's r²SCAN+rVV10 relaxation in VASP, with steps from PET-MAD, 4 runs (36 to 52 atoms): 542 to 1,209 s each on 16 vCPUs (AMD EPYC).", "relaxations with the learned potential PET-MAD, 2 runs (36 to 52 atoms): 32 to 43 s each on 8 vCPUs (AMD EPYC, Intel Xeon).", "a film's single points in VASP, in r²SCAN+rVV10, r²SCAN, PBEsol and the LDA, with Bader's charges by critic2, 2 runs (36 to 52 atoms): 471 to 691 s each on 16 vCPUs (AMD EPYC).", "a film's one-shot HSE06 single point in VASP, after one in r²SCAN+rVV10, 2 runs (36 to 52 atoms): 351 to 519 s each on 16 vCPUs (AMD EPYC).", "a film's HSE06 single point in VASP, after one in r²SCAN+rVV10, 2 runs (36 to 52 atoms): 2,455 to 2,932 s each on 32 vCPUs (AMD EPYC).", "a crystal's single points in VASP, in r²SCAN+rVV10, r²SCAN, PBEsol and the LDA, with Bader's charges by critic2 (12 atoms): 157 s on 8 vCPUs (Intel Xeon).", "a crystal's one-shot HSE06 single point in VASP, after one in r²SCAN+rVV10, 2 runs (12 atoms): 108 to 197 s each on 8 vCPUs (AMD EPYC, Intel Xeon).", "a crystal's HSE06 single point in VASP, after one in r²SCAN+rVV10 (12 atoms): 645 s on 16 vCPUs (Intel Xeon).", "a crystal's single points in VASP, in r²SCAN+rVV10, r²SCAN, PBEsol and the LDA, with Bader's charges by critic2 (12 atoms): 179 s on 16 vCPUs (AMD EPYC).", "a crystal's HSE06 single point in VASP, after one in r²SCAN+rVV10 (12 atoms): 1,148 s on 32 vCPUs (AMD EPYC).", "a molecule's r²SCAN+rVV10 relaxation in VASP, and its single points in the other functionals (4 atoms): 344 s on 16 vCPUs (Intel Xeon)."]}